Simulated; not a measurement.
{"formula": "Sc2Co2Si", "space_group": "C2/c", "property": "magnetic ordering temperature, exchange couplings and magnons", "method": {"name": "r²SCAN linear response, with a classical Monte Carlo", "program": "The DFT code and UppASD 6.0.2"}, "notes": ["The spins are turned slightly, with all the electrons free to relax, and the energy is mapped on E = −Σ J e·e over pairs of unit vectors, so a positive J favours parallel spins.", "The Curie–Weiss temperature is much rougher than an ordering temperature, and can have the wrong sign where couplings compete.", "A coupling's neighbours are the number of such pairs that an atom of its first site has, on average.", "The remaining notes are on the crystal's structure and ground state.", "r²SCAN puts the magnetic metals Cr, Fe and Co too low in energy beside many of their compounds, so one that has been made can seem unstable, most of all where that element is among its competing phases.", "r²SCAN can give a metal moments that are too large, or that the real one lacks, and can choose the wrong order."], "caution": "Some of these results are doubtful; see the notes after them.", "values": {"neel_temperature_K": 160, "mean_field_temperature_K": 358, "curie_weiss_temperature_K": 124, "model_keeps_the_order": true, "magnon_bandwidth_meV": 469, "fastest_magnon_speed_km_per_s": 61, "mean_spins_by_hirshfeld_partitioning_μB": {"Co": 0.7}, "chief_couplings": [{"pair": "Co–Co", "distance_Å": 2.26, "neighbours": 1, "spins": "parallel", "J_meV": 60.4}, {"pair": "Co–Co", "distance_Å": 2.75, "neighbours": 1, "spins": "parallel", "J_meV": 0.6}, {"pair": "Co–Co", "distance_Å": 3.82, "neighbours": 1, "spins": "opposed", "J_meV": -9.7}, {"pair": "Co–Co", "distance_Å": 3.85, "neighbours": 2, "spins": "opposed", "J_meV": -6.5}, {"pair": "Co–Co", "distance_Å": 4.41, "neighbours": 2, "spins": "opposed", "J_meV": 2.0}, {"pair": "Co–Co", "distance_Å": 4.41, "neighbours": 1, "spins": "parallel", "J_meV": 0.2}, {"pair": "Co–Co", "distance_Å": 5.04, "neighbours": 2, "spins": "parallel", "J_meV": 1.7}, {"pair": "Co–Co", "distance_Å": 5.04, "neighbours": 2, "spins": "opposed", "J_meV": 0.3}, {"pair": "Co–Co", "distance_Å": 6.32, "neighbours": 2, "spins": "opposed", "J_meV": -3.1}, {"pair": "Co–Co", "distance_Å": 6.32, "neighbours": 4, "spins": "opposed", "J_meV": -0.8}]}, "structure": {"cell": {"a": 8.654, "b": 5.052, "c": 7.147, "beta": 103.69}, "sites": [["Sc", "8f", 0.148, 0.1468, 0.1471], ["Co", "8f", 0.1365, 0.3585, 0.5029], ["Si", "4e", 0, 0.6315, 0.25]], "relaxed_in": "r²SCAN", "starting_structure": "a calculated one from the Alexandria database"}, "ground_state": {"method": "r²SCAN", "program": "dft", "energy_above_hull_meV_per_atom": 80, "magnetic_order": "antiferromagnetic"}, "notes_on_the_results": {"notes": ["In this calculation it is a metal. The moment on Sc (0.15 μB) counts as induced, and not as a spin. Induced moments are by Hirshfeld's partitioning. The spins of Co are given the atoms' own moments, by Hirshfeld's partitioning, since the DFT code's figure for the moment that turns with each is much smaller, or of the other sign. The magnons depend on that choice, and are rough.", "All of one atom's couplings add up to: Co +92.7 meV. In such a sum each counts as positive where it favours this order. The model fades them out between 12 and 24 Å, and each sum is of the faded ones, though the chief couplings are given whole. In the model, parallel spins lie 30 meV per spin above this order, with the structure held.", "In the model this order is stable against every small turn, so no spiral, canting or other order lies lower.", "Moments this small change their size as they turn, which the model leaves out, so the temperatures may be wrong by a factor of two or more.", "The magnons are from linear spin-wave theory without anisotropy. The long waves' speed in the slowest direction couldn't be settled. The higher magnons would be broadened by the electrons' spin flips. The model holds these small moments at a fixed size, so its magnons may be far off.", "The response is on a k-mesh of 588 points, with a smearing of 0.1 eV.", "A metal's distant couplings converge slowly. In our test on 142 metals of up to 16 atoms, by the force theorem, a k-mesh 1.5 times as fine, with the couplings faded out by 36 Å, changed the mean-field temperature by a median 1%. It changed those stiffnesses and magnon speeds that we would give as values by a median 3%, and one in ten by over 14%, and it reversed the order's stability against small turns in 9 of the metals."]}, "run_times": {"this_property": ["r²SCAN single point (10 atoms, 108 k-points, spin-polarised, light settings): 9 s on 16 vCPUs (AMD EPYC).", "r²SCAN single point with exchange couplings (10 atoms, 588 k-points, spin-polarised): 18 min on 16 vCPUs (Intel Xeon).", "UppASD, classical Heisenberg Monte Carlo temperature scan with the model's ground state and spin waves (4 spins and 3,024 couplings per cell, supercells of some thousands of spins): 5.2 min on 4 vCPUs (AMD EPYC).", "Together these used 5.2 vCPU-hours."]}}